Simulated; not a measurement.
{"formula": "AgSbF6", "space_group": "Fm-3m", "property": "band gap under pressure", "method": {"name": "r²SCAN, from cells of slightly less and more volume with the shape and atoms relaxed, at 0 K", "program": "dft", "known_error": "In our tests of r²SCAN on nine mostly stiff crystals without moments, the gap's dE/d ln V was on average 1.0 eV from the measured one and its dE/dP 7 meV per GPa, though a soft crystal's error per GPa can be many times that."}, "notes": ["The slopes leave out spin–orbit coupling, which can change them.", "The remaining notes are on the crystal's structure and ground state.", "r²SCAN puts Cu's and Ag's filled d levels too high, so such a compound's gap is typically 1 to 2 eV too narrow, and can close."], "caution": "The crystal's structure or ground state is in some doubt; see the notes after the results.", "structure": {"cell": {"a": 8.64}, "sites": [["Ag", "4a", 0, 0, 0], ["Sb", "4b", 0.5, 0.5, 0.5], ["F", "24e", 0.2802, 0, 0]], "relaxed_in": "r²SCAN", "starting_structure": "a calculated one from the Open Quantum Materials Database"}, "values": {"gap_slope_with_pressure_meV_per_GPa": -166, "gap_slope_with_log_volume_eV": 5.16, "least_direct_gap_slope_with_log_volume_eV": 5.15, "hydrostatic_bulk_modulus_GPa": 31.1}, "ground_state": {"method": "r²SCAN", "program": "dft", "energy_above_hull_meV_per_atom": 19, "band_gap_eV": 2.2, "band_gap_with_spin_orbit_eV": 2.12, "magnetic_order": "none"}, "notes_on_the_results": {"notes": ["With 2% less and more volume (steps of 0.02 in ln V), and the shape and atoms relaxed, the pressure changes by +0.67 and −0.57 GPa, which is a bulk modulus of 31.1 GPa.", "The r²SCAN gap changes by −102 meV when squeezed and by +105 meV when stretched, so dE/d ln V is 5.16 eV and dE/dP is −166.1 meV per GPa.", "The gap stays direct, so the least direct gap has nearly the same slope.", "The remaining notes are on the crystal's structure and ground state.", "The crystal lies 19 meV per atom above another structure of this formula, a measured one (COD 1509330) in space group Ia-3."]}, "run_times": {"this_property": ["r²SCAN relaxation in a fixed cell, 3 runs (8 atoms, 6×6×6 k-mesh): from 12 s (1 step) to 17 s (3 steps) on 4 vCPUs (Intel Xeon), summing to 44 s.", "r²SCAN single point with band energies, 3 runs (8 atoms, 4×4×4 k-mesh, bands at 22 k-points): 8 s each on 4 vCPUs (Intel Xeon), summing to 24 s.", "Together these used 4.5 vCPU-minutes."]}}